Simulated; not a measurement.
{"formula": "WMo3Se2S6", "space_group": "P3m1", "property": "second-order optical susceptibility", "method": {"name": "r²SCAN perturbation theory to third order, for the electrons at low frequency with the ions held, on the structure from r²SCAN+rVV10", "program": "The DFT code, with our own scripts for the figures over directions", "known_error": "In our tests on CdTe, ZnGeP₂, GaAs and ZnO, whose gaps in r²SCAN are under 1.5 eV, the largest entries were 1.2, 1.2, 1.35 and 3.2 times those measured with infrared light (ZnO's by Zu et al., arXiv:2304.14532), and a smaller entry was far rougher."}, "notes": ["The response has local fields but no excitons, and keeps r²SCAN's own gap, which is about 1.1 eV on its k-mesh, though a mesh can miss the band edges.", "d is half of χ⁽²⁾, in Voigt's notation with x along a and z along c. Symmetry, and Kleinman's at low frequency, gives the entries that aren't listed, and all change sign in the inverted crystal.", "A powder's d is Kurtz and Perry's root mean square over orientations, which ignores phase matching. The largest d is a size, without its sign.", "Miller's ratio is the powder's d over the cube of the mean linear susceptibility.", "The values leave out spin–orbit coupling."], "caution": "The crystal's structure or ground state is in some doubt; see the notes after the results.", "structure": {"cell": {"a": 3.203, "c": 25.244}, "sites": [["W", "1a", 0, 0, 0], ["Mo", "1a", 0, 0, 0.4912], ["Mo", "1b", "1/3", "2/3", 0.2458], ["Mo", "1b", "1/3", "2/3", 0.7452], ["Se", "1a", 0, 0, 0.6781], ["Se", "1a", 0, 0, 0.8123], ["S", "1a", 0, 0, 0.1846], ["S", "1a", 0, 0, 0.3071], ["S", "1b", "1/3", "2/3", 0.0615], ["S", "1b", "1/3", "2/3", 0.4299], ["S", "1b", "1/3", "2/3", 0.5524], ["S", "1b", "1/3", "2/3", 0.9385]], "relaxed_in": "r²SCAN+rVV10", "starting_structure": "a calculated one from the Alexandria database"}, "values": {"powder_d_pm_per_V": 6.2, "largest_d_with_pump_and_harmonic_polarised_alike_pm_per_V": 8.96, "light_polarised_for_that_d": "at θ = 81° from z and φ = 30° from x", "d_pm_per_V": {"d22": -8.63, "d33": 1.67, "d31": 1.39}, "refractive_indices_for_light_polarised": {"across c": 3.845, "along c": 2.437}, "miller_ratio_pm_per_V": 0.005}, "ground_state": {"method": "r²SCAN+rVV10", "program": "dft", "energy_above_hull_meV_per_atom": 10, "magnetic_order": "none"}, "notes_on_the_results": {"notes": ["The remaining notes are on the crystal's structure and ground state.", "At its size, the gap in r²SCAN+rVV10 is typically 20 to 40% too narrow, by our tests, and can be under half the real one."]}, "run_times": {"this_property": ["r²SCAN DFPT Raman tensors and χ⁽²⁾ with their ground state (12 atoms, 49 k-points, 338-point k-mesh for the density and further k-points of its own for the field's response): 4.8 min on 16 vCPUs (Intel Xeon)."]}}